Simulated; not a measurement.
{"molecule": "CrCp(OH)", "what": "The cross section and rate for the ionisation of (cyclopentadienyl)(hydroxo)chromium by electrons, with its polarisability, in the gas", "formula": "C5H6CrO", "ligands": {"Cp": "cyclopentadienyl", "OH": "hydroxo"}, "about": "Each species is calculated as one molecule in vacuum, in its lowest form found. Molecules are chosen to fill series, and some have never been made.", "series": ["The ions of MCp(OH), in the gas", "The ions of CrCpX, in the gas", "The ions of CrCp₂₋ₙ(OH)ₙ, in the gas"], "method": {"structure": "The lowest form found of the neutral, a quintet, from starts that the learned potential OrbMol-v2 proposed. It was relaxed in ωB97X-D3(BJ), in PySCF.", "cross_section": "The binary-encounter-Bethe (BEB) model of Kim and Rudd (Phys. Rev. A 50, 3954), a formula with no fitted constant, on the binding and kinetic energies of Hartree–Fock orbitals from PySCF 2.15.1. Those are in def2-TZVP. The level with the largest share (67%) of the orbital that ωB97X-D3(BJ)'s ion lacks is moved to ωB97M-V's vertical ionisation energy, as is any that lies above that, and the others keep Hartree–Fock's energies, which are often too deep. The rates depend strongly on those levels, so they're rougher than the peak. It's the total over all the ions that a collision gives, but leaves out excitation followed by autoionisation. Orbitals of like energies are listed together. Atoms beyond Ne have that basis uncontracted, and SBKJC core potentials, after Huo and Kim (Chem. Phys. Lett. 319, 576). Ionisation from those cores is left out.", "on_G₀W₀'s_levels": "The same sum, on ωB97X-D3(BJ)'s orbitals in that basis, with their binding energies from PySCF's G₀W₀ (density-fitted, by analytic continuation), and with no level moved. Each estimates a band of the photoelectron spectrum, without spin–orbit coupling, though beyond about 20 eV a real band often breaks up into satellites. Levels that DFT puts deeper than 40 eV only keep DFT's energies, and are marked so. A level's make-up is Löwdin's, in the free atoms' orbitals. Each spin has levels of its own, which only roughly stand for the ion's multiplets.", "dipole_and_polarisability": "ωB97M-V without its VV10 term, in PySCF, with all electrons in x2c-TZVPPall and diffuse functions. The polarisability is the electronic part alone, from the dipole in small static fields."}, "checks_against_measurements": ["On 1 measured peak cross section of a transition metal's compound, BEB on Hartree–Fock's levels is off by 0.30 Å² (2.0%), but that is too few to judge. BEB on G₀W₀'s levels is off by 9.7%.", "The rates, and the cross sections away from the peak, aren't checked.", "On 23 measured first photoelectron bands of transition metals' compounds (mostly closed shells), G₀W₀ is off by a mean of 0.25 eV (2.6%) and at most 0.7 eV, which passes the limit of 5% that was set beforehand. Their deeper levels aren't checked.", "On 16 measured polarisabilities (of hydrides, halides, three metallocenes and OsO4), ωB97M-V is off by a mean of 0.31 Å³ (3.6%), which passes the limit of 6% that was set beforehand, as do its trends. It had no case like this one, so this counts as unchecked."], "vertical_ionisation_energy_eV": {"ωB97M-V": 7.05, "PBE0-D3(BJ)": 6.91, "r²SCAN-D4": 6.65, "B2GP-PLYP-D3(BJ)": 6.84, "CCSD(T)": 6.93}, "Hartree–Fock_orbitals_[binding_eV,kinetic_eV,electrons]": [[8.3, 49.6, 1, "moved to the ionisation energy"], [9.2, 30.3, 2], [9.4, 31.9, 1], [10.9, 90.3, 1], [11.9, 55.3, 1], [12.2, 56.8, 1], [12.5, 59.1, 1], [12.7, 105.9, 1], [13.6, 132.9, 2], [14.4, 80.9, 1], [14.5, 36.6, 2], [14.6, 42.2, 2], [14.8, 27.3, 1], [15.0, 42.9, 1], [15.2, 34.2, 3], [15.7, 60.0, 1], [16.6, 52.7, 1], [17.4, 66.6, 1], [19.4, 27.2, 2], [20.3, 35.8, 4], [26.3, 41.3, 4], [32.1, 38.7, 2], [33.7, 73.4, 2], [53.7, 82.6, 1], [55.6, 82.3, 2], [65.0, 84.2, 2], [66.4, 83.9, 1], [90.9, 45.3, 1], [99.6, 45.8, 1], [305.8, 435.9, 10], [557.5, 794.5, 2]], "BEB_cross_section_Å²": {"8 eV": 0.105, "10 eV": 0.513, "12 eV": 1.24, "15 eV": 2.58, "20 eV": 5.6, "30 eV": 10.3, "50 eV": 14.4, "70 eV": 15.5, "100 eV": 15.4, "200 eV": 12.6, "500 eV": 7.68, "1000 eV": 4.73}, "its_peak": {"eV": 80, "Å²": 15.6}, "BEB_rate_coefficient_for_Maxwellian_electrons_m³_per_s": {"kT = 2 eV": {"value": 6.9e-16, "with_the_methods'_highest_and_lowest_ionisation_energies": [6.9e-16, 8e-16]}, "kT = 3 eV": {"value": 4.2e-15, "with_the_methods'_highest_and_lowest_ionisation_energies": [4.2e-15, 4.5e-15]}, "kT = 5 eV": {"value": 2.3e-14, "with_the_methods'_highest_and_lowest_ionisation_energies": [2.3e-14, 2.3e-14]}, "kT = 10 eV": {"value": 1.1e-13, "with_the_methods'_highest_and_lowest_ionisation_energies": [1.1e-13, 1.1e-13]}}, "on_G₀W₀'s_levels": {"G₀W₀_levels_[binding_eV,kinetic_eV,electrons,make-up]": [[7.1, 99.2, 1, "51% C 2p, 38% Cr 3d"], [8.2, 105.5, 1, "63% Cr 3d"], [9.2, 34.1, 2, "90% C 2p"], [9.3, 138.2, 2, "93% Cr 3d"], [9.4, 40.0, 1, "76% C 2p"], [10.1, 76.4, 1, "45% C 2p, 34% Cr 3d"], [10.9, 60.3, 3, "84% O 2p"], [11.6, 81.2, 1, "56% O 2p, 35% Cr 3d"], [13.3, 37.3, 4, "78% C 2p"], [13.6, 31.4, 2, "81% C 2p"], [14.0, 35.3, 4, "70% C 2p, 25% H 1s"], [15.5, 55.2, 2, "62% O 2p"], [17.7, 26.8, 2, "56% C 2p, 30% H 1s"], [18.2, 36.6, 4, "48% C 2p, 25% C 2s"], [22.7, 42.1, 4, "55% C 2s, 29% C 2p"], [27.2, 40.0, 2, "62% C 2s, 24% C 2p"], [29.0, 73.7, 2, "74% O 2s"], [49.1, 82.4, 1, "100% Cr 3p", "DFT's"], [50.4, 82.2, 2, "99% Cr 3p", "DFT's"], [54.7, 83.7, 3, "99% Cr 3p", "DFT's"], [80.1, 45.1, 1, "98% Cr 3s", "DFT's"], [84.5, 45.6, 1, "98% Cr 3s", "DFT's"], [279.9, 435.4, 10, "99% C 1s", "DFT's"], [521.7, 793.9, 2, "100% O 1s", "DFT's"]], "BEB_cross_section_Å²": {"8 eV": 0.0537, "10 eV": 0.468, "12 eV": 1.44, "15 eV": 3.36, "20 eV": 7.04, "30 eV": 12.4, "50 eV": 16.9, "70 eV": 18.1, "100 eV": 17.8, "200 eV": 14.6, "500 eV": 8.85, "1000 eV": 5.44}, "its_peak": {"eV": 78, "Å²": 18.1}, "BEB_rate_coefficient_for_Maxwellian_electrons_m³_per_s": {"kT = 2 eV": 7.5e-16, "kT = 3 eV": 4.9e-15, "kT = 5 eV": 2.7e-14, "kT = 10 eV": 1.3e-13}, "agreement": "Its first level, at 7.12 eV, is 1% above ωB97M-V's vertical ionisation energy. Its peak is 17% above that on Hartree–Fock's levels, and its rate at kT = 3 eV is 17% above theirs."}, "in_ωB97M-V": {"dipole_moment_D": 1.58, "mean_polarisability_Å³": 12.8}, "atoms_in_ωB97X-D3(BJ)_Å": "Cr 0.000 0.000 0.000; C 2.250 0.218 -0.549; C 1.690 -0.735 -1.423; C 1.216 -1.830 -0.631; C 1.544 -1.577 0.727; C 2.128 -0.285 0.787; H 2.680 1.179 -0.831; H 1.604 -0.647 -2.506; H 0.734 -2.730 -1.016; H 1.333 -2.229 1.574; H 2.475 0.220 1.689; O -1.595 0.907 0.038; H -2.338 0.826 0.641", "run_times": ["ωB97X-D3(BJ) relaxations of a neutral species, with its vibrations, and its single points in four functionals and with spin–orbit coupling, and its ions at that structure, its Hartree–Fock orbitals and its dipole in small fields, in PySCF (13 atoms): 1,086 s on 8 vCPUs (AMD EPYC).", "ωB97X-D3(BJ) single points of a neutral and its cation, with the neutral's Hartree–Fock orbitals and G0W0 levels, in PySCF (13 atoms): 289 s on 4 vCPUs (AMD EPYC)."]}